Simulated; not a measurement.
{"formula": "K2AgClF6", "space_group": "P-1", "property": "Bader charges", "method": {"name": "r²SCAN, with Bader's analysis of the density", "program": "our DFT code", "known_error": "In our tests on over 100 crystals, our DFT code's and VASP's mean charges of an element differed by 0.01 e in the median, and by about 0.3 e at most, in perchlorates, where our DFT code's match a calculation with all the electrons."}, "notes": ["A Bader charge is not an oxidation state: in a salt it's usually smaller, and in an alloy it also counts how the atoms share the space.", "Our own script averages the atoms' charges, and gives any maximum of the density on a bond between two like atoms of a non-metal or metalloid to those atoms.", "The remaining notes are on the crystal's structure and ground state.", "r²SCAN puts Cu's and Ag's filled d levels too high, so such a compound's gap is typically 1 to 2 eV too narrow, and can close."], "structure": {"cell": {"a": 5.761, "b": 6.583, "c": 6.37, "alpha": 102.77, "beta": 107.9, "gamma": 113.26}, "sites": [["K", "2i", 0.4483, 0.2452, 0.6924], ["Ag", "1a", 0, 0, 0], ["Cl", "1g", 0, 0.5, 0.5], ["F", "2i", 0.0347, 0.8046, 0.6086], ["F", "2i", 0.2486, 0.3051, 0.0112], ["F", "2i", 0.3129, 0.0121, 0.2367]], "relaxed_in": "r²SCAN", "starting_structure": "a calculated one from the Alexandria database"}, "values": {"mean_charges_e": {"K": 0.92, "Ag": 1.54, "Cl": 0.29, "F": -0.61}, "mean_basin_volumes_Å3": {"K": 20.0, "Ag": 14.3, "Cl": 29.5, "F": 16.5}}, "ground_state": {"method": "r²SCAN", "program": "our DFT code", "energy_above_hull_meV_per_atom": 24, "magnetic_order": "none"}, "notes_on_the_results": {"notes": ["The basins leave out 6% of the cell, where the density is under 0.001 electrons per bohr³."]}, "run_times": {"this_property": ["Our DFT code, r²SCAN single point with Bader charges (10 atoms, 240 k-points): 12 s on 16 vCPUs (Intel Xeon)."]}}